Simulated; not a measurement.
{"formula": "Sc2Rh4GaSn", "space_group": "R-3m", "property": "electric field gradients and quadrupole couplings", "method": {"name": "r²SCAN", "program": "dft", "known_error": "In our tests on 74 crystals, none a known magnet or with a U, 83 quadrupole couplings lay typically 10% from the measured ones, but small ones can be far off, and in four salts with nearly degenerate d orbitals Fe's Mössbauer splittings were mostly 1.6 to 3 times too large."}, "notes": ["The gradients are for atoms at rest. Vzz is the tensor's principal value of largest size. A coupling is the size of eQVzz/h, for the isotope's tabulated quadrupole moment Q (Stone, IAEA, INDC(NDS)-0833, 2021). A site's number counts its element's sites in the structure's order.", "Spin–orbit coupling is left out, which can move the gradients at and beside Sn. In our tests it moved some heavy elements' by next to nothing, and Bi's in Bi₂Se₃ by over half.", "The gradients are those of the magnetic state, whose order, uneven filling of the orbitals or slight distortion can give a site a gradient or an asymmetry that the structure's symmetry forbids. Where it makes a site's atoms differ, the largest is given. An NQR line leaves out the hyperfine field of that order, which would split it."], "caution": "Some of these results are doubtful; see the notes after them.", "values": {"sites": {"Sc": {"Vzz_1e21_V_per_m2": 0.19, "asymmetry": 0.0, "isotope": "45Sc", "quadrupole_coupling_size_MHz": 1.04, "highest_NQR_line_MHz": 0.222}, "Rh1": {"Vzz_1e21_V_per_m2": -0.6, "asymmetry": 0.0}, "Rh2": {"Vzz_1e21_V_per_m2": 0.76, "asymmetry": 0.0}, "Ga": {"Vzz_1e21_V_per_m2": -1.17, "asymmetry": 0.0, "Vzz_axis": "along c (towards a neighbouring Rh)", "isotope": "69Ga", "quadrupole_coupling_size_MHz": 4.83, "highest_NQR_line_MHz": 2.42}, "Sn": {"Vzz_1e21_V_per_m2": 1.18, "asymmetry": 0.0}}}, "structure": {"cell": {"a": 4.452, "c": 21.837}, "sites": [["Sc", "6c", 0, 0, 0.2523], ["Rh", "6c", 0, 0, 0.1226], ["Rh", "6c", 0, 0, 0.3732], ["Ga", "3a", 0, 0, 0], ["Sn", "3b", 0, 0, 0.5]], "relaxed_in": "r²SCAN", "starting_structure": "a calculated one from the Alexandria database"}, "ground_state": {"method": "r²SCAN", "program": "dft", "energy_above_hull_meV_per_atom": 26, "magnetic_order": "ferromagnetic", "kind_of_order_is_decided_in_this_method": false}, "notes_on_the_results": {"notes": ["By Löwdin's projections, Ga's p orbital along the axis of Vzz holds 0.84 electrons, and the two across it 0.81 each on average. These counts move charge from anions to cations, so they compare only between sites with like neighbours, and to about 0.03 electron. In our tests an imbalance of under 0.2 electron followed the gradient poorly.", "At Sc, Rh1, Rh2 and Sn, a coarser mesh of k-points may change the gradient by up to a quarter, or by 0.04 × 10²¹ V/m² where it is small.", "The remaining notes are on the crystal's structure and ground state.", "DFT often gives a metal weak moments that the real one lacks, so this one's may not be real."]}, "run_times": {"this_property": ["r²SCAN single point with electric field gradients, 2 runs (8 atoms, spin-polarised): 37 s (1,372 k-points) and 62 s (2,916 k-points) on 16 vCPUs (AMD EPYC).", "r²SCAN single point (8 atoms, 864 k-points, spin-polarised): 24 s on 16 vCPUs (AMD EPYC).", "Together these used 33 vCPU-minutes."]}}